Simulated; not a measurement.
{"formula": "NaCa3Sb2H", "space_group": "Immm", "property": "Bader charges", "method": {"name": "r²SCAN+rVV10, with Bader's analysis of the density", "program": "our DFT code", "known_error": "In our tests on over 100 crystals, our DFT code's and VASP's mean charges of an element differed by 0.01 e in the median, and by about 0.3 e at most, in perchlorates, where our DFT code's match a calculation with all the electrons."}, "notes": ["Sites are numbered by element in the order of the structure's list, and are given only where an element's atoms differ by 0.05 e or more.", "A Bader charge is not an oxidation state: in a salt it's usually smaller, and in an alloy it also counts how the atoms share the space.", "Our own script averages the atoms' charges, and gives any maximum of the density on a bond between two like atoms of a non-metal or metalloid to those atoms.", "The values leave out spin–orbit coupling.", "The remaining notes are on the crystal's structure and ground state.", "The gap in r²SCAN+rVV10 is typically 20 to 30% too narrow, by our tests."], "values": {"mean_charges_e": {"Na": 0.79, "Ca": 1.41, "Sb": -2.1, "H": -0.82}, "charges_of_unlike_sites_e": {"Ca1": 1.37, "Ca2": 1.43}, "mean_basin_volumes_Å3": {"Na": 9.1, "Ca": 15.5, "Sb": 53.7, "H": 13.5}}, "structure": {"cell": {"a": 4.527, "b": 4.672, "c": 16.687}, "sites": [["Na", "2a", 0, 0, 0], ["Ca", "2c", 0.5, 0.5, 0], ["Ca", "4j", 0.5, 0, 0.174], ["Sb", "4j", 0.5, 0, 0.3636], ["H", "2b", 0, 0.5, 0.5]], "relaxed_in": "r²SCAN+rVV10", "starting_structure": "a calculated one from the Alexandria database"}, "ground_state": {"method": "r²SCAN+rVV10", "program": "our DFT code", "energy_above_hull_meV_per_atom": 3, "magnetic_order": "none"}, "run_times": {"this_property": ["Our DFT code, r²SCAN+rVV10 single point with Bader charges (7 atoms, 240 k-points): 26 s on 4 vCPUs (Intel Xeon)."]}}